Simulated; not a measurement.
{"material": "amorphous Zr₅₇Al₂₇Y₁₆ oxynitride with 10% N", "nominal_atomic_percent": {"Al": 10.0, "N": 6.3, "O": 56.67, "Y": 5.93, "Zr": 21.11}, "how_its_cells_were_made": "The learned potential PET-MAD-S 1.6 cooled 6 melts of about 101 atoms (starting temperature 3300 to 4100 K) at 72 to 91 K/ps, with its pressure corrected to DFT's, to 45% of their starting temperature, and then to 300 K in a few ps. VASP, in r²SCAN+rVV10 without spin, then relaxed each glass's atoms and volume at 0 K. Springs kept the hot anions from pairing. So fast a quench leaves more disorder than a real glass has, and the composition may really crystallise or unmix.", "cell": "Number 5 of 6. One cell's values scatter about the glass's.", "atoms_in_the_cell": {"Al": 9, "N": 7, "O": 56, "Y": 6, "Zr": 22}, "structure": {"method": "A learned potential's quench, last relaxed in r²SCAN+rVV10 by our DFT code.", "cubic_cell_side_angstrom": 10.61, "positions_angstrom": {"Al": [[8.71, 10.0, 0.75], [0.67, 0.32, 4.41], [0.11, 1.48, 1.68], [10.34, 5.2, 6.25], [2.16, 3.83, 7.66], [0.28, 2.76, 5.61], [8.56, 7.54, 6.15], [8.72, 8.86, 3.52], [8.12, 9.23, 8.83]], "N": [[10.13, 5.31, 0.44], [4.03, 1.48, 1.77], [9.32, 3.87, 5.36], [1.32, 4.3, 6.06], [2.8, 8.41, 9.66], [2.52, 9.74, 4.26], [8.99, 8.44, 10.4]], "O": [[4.78, 5.49, 4.66], [0.47, 7.35, 8.78], [1.99, 8.79, 7.18], [8.5, 4.6, 2.85], [1.62, 0.51, 9.03], [0.28, 10.02, 5.92], [10.22, 6.95, 5.88], [7.45, 0.46, 0.11], [5.92, 5.13, 7.29], [7.51, 1.08, 5.26], [6.6, 2.34, 2.38], [4.92, 6.84, 0.0], [4.56, 7.41, 8.02], [7.45, 5.75, 10.11], [6.56, 2.64, 7.37], [1.71, 1.63, 5.21], [7.34, 6.36, 5.61], [9.24, 2.24, 2.08], [2.89, 6.93, 5.75], [3.72, 3.26, 3.78], [10.4, 9.47, 3.45], [6.57, 8.77, 9.61], [3.43, 5.08, 7.68], [9.89, 1.43, 4.65], [0.9, 4.35, 2.56], [7.32, 10.53, 7.63], [10.31, 1.89, 7.14], [5.15, 9.22, 1.39], [6.71, 3.79, 4.84], [2.27, 10.23, 0.76], [4.42, 1.27, 5.58], [8.57, 7.17, 3.01], [0.98, 3.55, 8.96], [2.37, 5.76, 9.91], [9.24, 5.21, 7.7], [4.61, 10.2, 7.51], [4.93, 0.62, 9.96], [3.24, 2.44, 7.63], [8.35, 7.83, 7.82], [8.62, 2.48, 9.51], [0.95, 6.89, 3.64], [1.04, 2.28, 0.44], [0.98, 7.88, 0.96], [3.17, 5.17, 1.77], [6.07, 3.19, 10.25], [8.34, 9.07, 5.26], [6.11, 4.92, 1.85], [5.42, 8.6, 5.39], [9.65, 10.35, 8.53], [10.3, 0.1, 0.62], [1.29, 0.91, 2.82], [5.3, 0.03, 3.64], [7.84, 9.74, 2.28], [6.01, 7.33, 3.02], [3.48, 3.37, 0.0], [3.09, 7.8, 2.57]], "Y": [[2.5, 5.3, 4.01], [6.81, 7.53, 0.87], [4.69, 3.42, 6.06], [5.1, 5.08, 9.35], [7.96, 3.82, 0.77], [2.57, 0.4, 6.94]], "Zr": [[7.71, 4.25, 6.68], [5.08, 6.73, 6.21], [6.87, 5.62, 3.65], [2.45, 7.01, 8.11], [4.66, 8.71, 3.38], [5.91, 10.54, 5.91], [0.78, 9.16, 9.81], [8.26, 2.59, 3.89], [6.72, 1.65, 9.14], [3.06, 1.35, 10.5], [3.08, 7.08, 0.68], [9.12, 0.28, 6.44], [10.16, 5.85, 2.45], [5.92, 0.51, 1.61], [4.58, 3.56, 1.84], [1.33, 8.22, 5.33], [10.5, 1.78, 9.15], [4.7, 9.13, 9.22], [3.36, 1.2, 3.75], [9.29, 6.52, 9.46], [1.44, 4.33, 0.45], [1.52, 9.26, 2.32]]}}, "density": {"method": "The volume that VASP's r²SCAN+rVV10 gave after the learned potential's quench.", "known_error": "It was 4% from the measured density (root mean square) in 45 oxide glasses and dense films.", "g_per_cm3": 5.25}, "thermal_conductivity": {"method": "Calculated by the harmonic theory of Allen and Feldman, in r²SCAN+rVV10 without spin, by our plane-wave PAW DFT code. That relaxed the cell's atoms again at its volume, to 0.003 eV/Å, and found its force constants by perturbation theory, at 500 eV and Γ. They were interpolated to 4×4×4 wavevectors, with the long-ranged forces of the Born charges. A mode's diffusivity sums its couplings to the others by the heat flux, and we gave that sum's delta function a Gaussian's standard deviation of 1.2 meV, which is four spacings of the lower half of the modes. The modes have Bose–Einstein statistics, and the structure is frozen at every temperature. Anharmonicity, the long free paths of sound waves, any electrons' heat and a film's interfaces are left out.", "known_error": "It usually reads low, and it failed its check on films. For about 55 bulk oxide glasses at room temperature, it gave a median 0.8 of the measured value, and 0.65 to 1.1 for eight in ten. About a quarter of those were measured as diffusivities, which we multiplied by our own heat capacities. For 19 oxide and nitride films the median was 0.8 too, but that range was 0.5 to 1.6, and it predicted the changes between one laboratory's films no better than assuming none. In–Zn and In–Ga–Zn oxides read 0.45 to 0.75, and no oxide of Hf or Zr could be checked. Other temperatures are nearly unchecked, and the cold values can be much lower still, as Si₃N₄'s was at 100 K.", "at_300_k_w_per_m_k": 1.11, "along_x_y_and_z_at_300_k_w_per_m_k": [1.07, 1.18, 1.09], "by_temperature_w_per_m_k": {"100 K": 0.512, "150 K": 0.745, "200 K": 0.913, "250 K": 1.03, "300 K": 1.11, "400 K": 1.22, "500 K": 1.27, "600 K": 1.31}}, "dielectric_response": {"method": "Perturbation theory in r²SCAN+rVV10 by our DFT code, on a shifted 2×2×2 mesh, with the ions' part from the harmonic modes at Γ. One soft mode can dominate that part in a cell.", "known_error": "These weren't themselves checked against measurements. In 356 oxide cells both constants were a median 2% above those of a method in VASP, whose static constant erred by about 25% against measured oxides. That one was 1.6 to 1.8 times too high for five of nine films with much La or Zr, and only 0.4 to 0.6 of the four highest measured constants, those of Nb₂O₅, SrTa₂O₆, LaLuO₃ and a bismuth borate.", "electronic_dielectric_constant": 4.72, "static_dielectric_constant": 23.3, "mean_born_charges_e": {"Al": 2.88, "N": -2.98, "O": -2.49, "Y": 3.93, "Zr": 5.05}}, "run_times": ["r²SCAN+rVV10 relaxation, perturbation theory with a field and Allen–Feldman sums in our DFT code (100 atoms): 452 s on 16 vCPUs (AMD EPYC)."]}